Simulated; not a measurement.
{"formula": "FeAs2", "space_group": "Pnnm", "property": "surface energy and band edges", "of": {"face": "(1 0 1)", "termination": "As, with Fe at 0.45 Å beneath it as cut"}, "method": {"name": "r²SCAN on a slab, with HSE06 for the band edges that are marked so", "program": "dft", "known_error": "In our tests on ten faces, ionisation energies were on average 0.4 eV off in HSE06 and 0.8 in r²SCAN, and up to 1.1 and 1.7 too low (MgO), and seven faces' affinities 0.3 and 0.4 eV off on average, and up to 0.9 and 1.2; the surface energy is untested."}, "notes": ["The slab has no spin, so any moment that Fe would take up at the face is left out.", "The band edges given are the crystal's own.", "The surface stress is rough: in our test on one face of a metal, it went from 0.8 to 1.9 N/m with the mesh and the thickness.", "The cut breaks 11.2 Fe–As (2.36 Å) and 5.6 Fe–Fe (2.87 Å) bonds per nm², for the two new faces together.", "The slab is bare and stoichiometric. A learned potential (PET-OMat) chose its cut and starting positions, from which r²SCAN relaxed it, with its middle held. A reconstruction may have been missed."], "caution": "Some of these results are doubtful; see the notes after them.", "values": {"surface_energy_J_per_m2": 1.39, "ionisation_energy_eV": 5.02, "electron_affinity_eV": 4.52, "ionisation_energy_hse06_eV": 5.1, "electron_affinity_hse06_eV": 3.8, "work_function_eV": 4.93, "gap_at_face_eV": 0.0, "tensile_surface_stress_averaged_over_directions_N_per_m": 0.8, "outer_atoms_move_out_from_slab_middle_A": {"As": -0.08}}, "structure": {"cell": {"a": 5.25, "b": 5.966, "c": 2.873}, "sites": [["Fe", "2a", 0, 0, 0], ["As", "4g", 0.1787, 0.363, 0]], "relaxed_in": "r²SCAN", "starting_structure": "a measured one from the Crystallography Open Database", "slab": {"atoms": 42, "thickness_A": 17.6, "surface_cell": {"a": 5.97, "b": 5.98, "gamma": 90.0}}}, "ground_state": {"method": "r²SCAN", "program": "dft", "energy_above_hull_meV_per_atom": 0, "magnetic_order": "none"}, "notes_on_the_results": {"notes": ["The face has states of its own at the Fermi level. Moments or a larger reconstruction could open a gap and lower the energy.", "The band edges in HSE06 rest on its gap for the crystal, of 1.31 eV. If this gap lies between the filled and the empty d levels of Fe, HSE06 may overstate it, since in pyrite it sets such levels over 1 eV farther apart than GW does (Zhang and Jiang, 2021, Front. Chem. 9, 747972).", "HSE06 was run on a mesh that is coarse for a slab with no gap, so its band edges are less sure.", "The remaining notes are on the crystal's structure and ground state.", "At its size, the gap in r²SCAN is typically 20 to 40% too narrow, by our tests, and can be under half the real one."]}, "run_times": {"this_property": ["The learned potential PET-OMat, first guess at the structure, which DFT may not use (6 atoms): 18 s on 4 vCPUs (AMD EPYC).", "The learned potential PET-OMat, screening and relaxations of candidate slabs, 3 runs (at most 128 atoms): from 25 s (1 face) to 4.7 min (14 faces) on 16 vCPUs (Intel Xeon), summing to 5.6 min.", "r²SCAN relaxation in a fixed cell, 6 runs (cell with vacuum): from 26 s (30 atoms, 49 k-points, 3 steps) to 55 s (36 atoms, 65 k-points, 6 steps) on 16 vCPUs, summing to 4.0 min.", "r²SCAN relaxation in a fixed cell, 2 runs (cell with vacuum, 5 steps): 37 s (24 atoms, 24 k-points) and 67 s (18 atoms, 40 k-points) on 4 vCPUs (Intel Xeon 6975P-C).", "r²SCAN single point (30 atoms, 100 k-points, cell with vacuum): 4 s on one H100 GPU.", "r²SCAN single point, 8 runs: from 8 s (6 atoms, 360 k-points) to 1.9 min (24 atoms, 60 k-points, cell with vacuum) on 4 vCPUs, summing to 5.4 min.", "r²SCAN single point, 3 runs (cell with vacuum): from 23 s (24 atoms, 133 k-points) to 75 s (36 atoms, 133 k-points) on 16 vCPUs (AMD EPYC), summing to 2.8 min.", "HSE06 single point with band energies (6 atoms, 250 k-points, bands at 5 k-points): 30 s on 16 vCPUs (AMD EPYC).", "r²SCAN single point with band energies, 2 runs (6 atoms, 250 k-points, bands at 1 k-point): 11 s each on 4 vCPUs (AMD EPYC).", "r²SCAN single point with band energies (24 atoms, 60 k-points, bands at 43 k-points, cell with vacuum): 67 s on 16 vCPUs (AMD EPYC).", "HSE06 single point, 3 runs (cell with vacuum): from 6.3 min (18 atoms, 24 k-points) to 47 min (30 atoms, 16 k-points) on 16 vCPUs (AMD EPYC), summing to 61 min.", "Together these used 21 vCPU-hours and 4 s of an H100.", "These runs were for 3 cuts of its faces together."]}}